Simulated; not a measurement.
{"formula": "Ca5Au2Cd", "space_group": "I4/mcm", "property": "plasma frequency and Fermi velocity", "method": {"name": "r²SCAN", "program": "The DFT code and BoltzTraP2 26.3.1", "known_error": "In our tests on 28 metals, its plasma frequencies missed the measured ones by 13% in the median and were mostly too high, most of all in the magnets Fe and FeSn, at 1.7 and 2.6 times the measured."}, "notes": ["BoltzTraP2 interpolated the bands from 851 irreducible k-points. The sums over the Fermi surface are at 300 K, without spin–orbit coupling. The plasma frequency is Drude's, unscreened. All electrons are taken to have one mean free path λ, which isn't calculated. Correlations that make electrons heavier are left out."], "structure": {"cell": {"a": 8.039, "c": 14.533}, "sites": [["Ca", "4c", 0, 0, 0], ["Ca", "16l", 0.1655, 0.6655, 0.1393], ["Au", "8h", 0.3694, 0.8694, 0], ["Cd", "4a", 0, 0, 0.25]], "relaxed_in": "r²SCAN", "starting_structure": "a calculated one from the Materials Cloud three-dimensional crystals database, as copied in the data set Massive Atomic Diversity"}, "values": {"plasma_frequency_eV": 3.15, "rms_fermi_velocity_1e5_m_per_s": 4.1, "resistivity_times_mean_free_path_1e-16_ohm_m2": 21.5, "lowest_plasma_frequency_eV": 2.92, "highest_plasma_frequency_eV": 3.26, "resistivity_times_mean_free_path_along_best_axis_1e-16_ohm_m2": 20.3, "resistivity_times_mean_free_path_along_worst_axis_1e-16_ohm_m2": 24.3}, "ground_state": {"method": "r²SCAN", "program": "dft", "energy_above_hull_meV_per_atom": 0, "magnetic_order": "none"}, "notes_on_the_results": {"notes": ["The plasma frequency is 3.26 eV in the ab plane and 2.92 along c, with a root mean square of 3.15. On their own k-mesh, these sums have 0.66 states per eV and atom at the Fermi level.", "The resistivity times λ is 20.3 × 10⁻¹⁶ Ω m² in the ab plane and 24.3 along c, with a harmonic mean of 21.5."]}, "run_times": {"this_property": ["r²SCAN single point with band energies, 9 runs (16 atoms, 5×5×5 k-mesh): from 15 s (bands at 27 k-points) to 84 s (bands at 851 k-points) on 16 vCPUs (AMD EPYC), summing to 5.8 min.", "BoltzTraP2, band interpolation and Boltzmann transport, 5 runs (16 atoms, 11 bands): from 2 s (50 irreducible k-points) to 11 s (851 irreducible k-points) on 4 vCPUs (Intel Xeon), summing to 24 s.", "Together these used 94 vCPU-minutes."]}}